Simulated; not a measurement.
{"formula": "Bi4In9Ga3S24", "space_group": "Pm", "property": "orbital make-up of the electronic states", "method": {"name": "r²SCAN+rVV10, with Löwdin's projections of the states", "program": "our DFT code", "known_error": "In our tests on 61 crystals, our DFT code and VASP agreed within 0.05 eV on a centre and 1 point on a share nine times in ten, but another choice of orbitals often changes a share by 10 to 60% of itself, and typically moves a centre by 0.1 eV, or by 0.3 for an early metal's d and 0.7 for a metal's p."}, "notes": ["Our DFT code projects the states on free atoms' orbitals, made orthogonal by Löwdin's method, and our own script averages over energy, so counts and shares are approximate.", "A shell's centre is the mean energy of the middle 80% of its filled states, over all its element's atoms, and its marks are the means around their 10% and 90% points. Its count includes its share of the bonds, so a formally empty shell has one too.", "Energies are from the valence-band top, and states are counted down to −17 eV. A shell may have gaps between its marks, so its centre is a mean and needn't be a level. Weight in a distant band can pull a mark far out, and the centre too.", "The shares of the highest filled and the lowest empty state are means over any states that are degenerate with them. Those within 0.3 eV can differ, since a flatter band nearby can outweigh that state.", "The rest of the states lies in shells that aren't named, such as most elements' outer s, or in no orbital, as between the atoms.", "These states are calculated without spin–orbit coupling, which would split Bi 6p and In 5p.", "The remaining notes are on the crystal's structure and ground state.", "Without spin–orbit coupling, the gap in r²SCAN+rVV10 of a compound of Pb, Bi or Po can be far wider than the real one, as it is in PbTe and Bi₂Te₃.", "With spin–orbit coupling a gap in r²SCAN+rVV10 is usually too narrow, so it needn't be nearer the real one than the gap without."], "caution": "The crystal's structure or ground state is in some doubt; see the notes after the results.", "structure": {"cell": {"a": 12.345, "b": 3.821, "c": 20.075, "beta": 96.37}, "sites": [["Bi", "1a", 0, 0, 0], ["Bi", "1a", 0.5055, 0, 0.4981], ["Bi", "1b", 0.19, 0.5, 0.4059], ["Bi", "1b", 0.6837, 0.5, 0.9066], ["In", "1a", 0.1959, 0, 0.5736], ["In", "1a", 0.2139, 0, 0.1772], ["In", "1a", 0.2768, 0, 0.7919], ["In", "1a", 0.6892, 0, 0.074], ["In", "1a", 0.7188, 0, 0.6741], ["In", "1b", 0.4852, 0.5, 0.7256], ["In", "1b", 0.5025, 0.5, 0.3315], ["In", "1b", 0.9775, 0.5, 0.2276], ["In", "1b", 0.9936, 0.5, 0.8331], ["Ga", "1a", 0.7731, 0, 0.2853], ["Ga", "1b", 0.4179, 0.5, 0.1193], ["Ga", "1b", 0.9257, 0.5, 0.6195], ["S", "1a", 0.0764, 0, 0.459], ["S", "1a", 0.0806, 0, 0.7744], ["S", "1a", 0.1045, 0, 0.28], ["S", "1a", 0.3338, 0, 0.0719], ["S", "1a", 0.3509, 0, 0.6789], ["S", "1a", 0.3803, 0, 0.381], ["S", "1a", 0.5708, 0, 0.9598], ["S", "1a", 0.5903, 0, 0.2731], ["S", "1a", 0.6117, 0, 0.7779], ["S", "1a", 0.843, 0, 0.5712], ["S", "1a", 0.8417, 0, 0.1814], ["S", "1a", 0.8733, 0, 0.8833], ["S", "1b", 0.0864, 0.5, 0.1245], ["S", "1b", 0.1087, 0.5, 0.633], ["S", "1b", 0.1142, 0.5, 0.9469], ["S", "1b", 0.3159, 0.5, 0.522], ["S", "1b", 0.3494, 0.5, 0.2231], ["S", "1b", 0.3825, 0.5, 0.8399], ["S", "1b", 0.5923, 0.5, 0.6216], ["S", "1b", 0.6007, 0.5, 0.1318], ["S", "1b", 0.6205, 0.5, 0.4459], ["S", "1b", 0.8105, 0.5, 0.0232], ["S", "1b", 0.8514, 0.5, 0.7216], ["S", "1b", 0.8573, 0.5, 0.3325]], "relaxed_in": "r²SCAN+rVV10", "starting_structure": "a calculated one from the Materials Project"}, "values": {"filled_shells": {"Bi 6s": {"electrons_per_atom": 1.9, "centre_eV": -9.7, "lower_mark_eV": -13.4, "upper_mark_eV": -3.3}, "Bi 6p": {"electrons_per_atom": 2.2, "centre_eV": null, "lower_mark_eV": null, "upper_mark_eV": -1.5}, "In 5s": {"electrons_per_atom": 0.9, "centre_eV": -5.81, "lower_mark_eV": -12.6, "upper_mark_eV": -3.2}, "In 5p": {"electrons_per_atom": 1.6, "centre_eV": null, "lower_mark_eV": null, "upper_mark_eV": -1.4}, "Ga 4s": {"electrons_per_atom": 1.0, "centre_eV": -7.05, "lower_mark_eV": -13.1, "upper_mark_eV": -4.0}, "Ga 4p": {"electrons_per_atom": 1.6, "centre_eV": null, "lower_mark_eV": null, "upper_mark_eV": -1.6}, "S 3p": {"electrons_per_atom": 4.6, "centre_eV": -2.05, "lower_mark_eV": -4.9, "upper_mark_eV": -0.4}}, "shares_within_0.3_eV_of_the_valence_band_top_percent": {"S 3p": 92, "Bi 6s": 3, "Bi 6p": 1, "In 5p": 1, "the rest": 2}, "shares_within_0.3_eV_of_the_conduction_band_bottom_percent": {"S 3p": 29, "In 5s": 28, "Bi 6p": 23, "In 5p": 4, "Ga 4s": 2, "Ga 4p": 2, "the rest": 12}, "shares_of_the_highest_filled_state_percent": {"S 3p": 95, "Bi 6s": 1, "the rest": 2}, "shares_of_the_lowest_empty_state_percent": {"In 5s": 31, "S 3p": 27, "Bi 6p": 17, "Ga 4s": 7, "In 5p": 1, "Bi 6s": 1, "the rest": 16}}, "ground_state": {"method": "r²SCAN+rVV10", "program": "our DFT code", "energy_above_hull_meV_per_atom": 2, "magnetic_order": "none"}, "notes_on_the_results": {"notes": ["Part of Bi 6p lies far down, among the s bands, which pull its lower mark down to −11.3 eV, and can pull its centre too, which comes out at −3.77 eV, so neither is given as a value.", "Part of In 5p lies far down, among the s bands, which pull its lower mark down to −12.9 eV, and can pull its centre too, which comes out at −5.90 eV, so neither is given as a value.", "Part of Ga 4p lies far down, among the s bands, which pull its lower mark down to −12.6 eV, and can pull its centre too, which comes out at −5.76 eV, so neither is given as a value.", "The remaining notes are on the crystal's structure and ground state.", "The ground state's band edges weren't searched for again with spin–orbit coupling, so its gap with that may be too wide."]}, "run_times": {"this_property": ["Our DFT code, r²SCAN+rVV10 single point with density of states (40 atoms, 63 k-points, 225-point k-mesh for the density of states): 6.7 min on 16 vCPUs (AMD EPYC)."]}}